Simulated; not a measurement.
{"film": "amorphous In–Zn oxide (In:Zn = 2:1)", "defect": "one or two trapped holes", "series": "Trapped holes in amorphous In–Zn oxide (In:Zn = 2:1), from site to site", "method": "Plane-wave PAW DFT in our DFT code, at the one k-point (¼, ¼, ¼) and at the film's own fixed lattice. r²SCAN found the structures, with the middle of a smooth cutoff at 330 eV in the searches and then at 540 eV. HSE06, DD-PBE0 and HISS are single points at those structures, at 510 eV. DD-PBE0 has 1/ε∞ = 0.246 of exact exchange, by the film's calculated ε∞, and HISS is a double range-separated hybrid. An even number of electrons was relaxed without spin, and then tested for a lower magnetic state in r²SCAN, but not in the hybrids. \"HSE06, relaxed\" is no single point, but has each structure converged again in HSE06. At each charge DFT relaxed starting structures about the site. Where a first round of those gave a form of the wanted sort, with an even number of electrons, a learned potential proposed more. The lowest form of that sort was taken, which needn't be the lowest in the cell. Where hops were searched, it then settled, step by step, into any lower minimum that it reaches with its charge kept, either over less than 0.2 eV or, if that minimum is no hop away, by a way no higher than its lowest hop. The film wasn't annealed about it. No atom comes or goes, and charge 0 is the perfect film. At +2 two O are bonded, as a peroxide. The first starts lay within about 3.5 Å of the chosen O, and were followed wherever they relaxed to. At +1 one hole is trapped, within 4.2 Å of the chosen O, and may lie on other atoms. A single hole counts as trapped if two atoms have at least 0.45 of its spin in r²SCAN, by Hirshfeld's moments. r²SCAN tends to spread a hole, and to distort the film too little about it. It may find none where a hybrid would, and the hybrids' single points may bind one too weakly. That, or a missed form, would make the correlation energy U too low. So a hole was also relaxed in HSE06 directly, with the metals pushed back from one O near the defect, and the spin set there. It began from r²SCAN's lowest minimum, or from the form with no hole, and r²SCAN's starts may include its result. In \"HSE06, relaxed\", levels and comparisons between sites take the lower of the two forms, unless that hole went over 4.2 Å away. Where it's over 0.1 eV the lower, those comparisons leave out the other methods' values that involve this charge, as a film's means always do. They leave out those values in every method where HSE06's hole didn't stay at the defect, and r²SCAN's lies over 0.2 eV above one that spread or went elsewhere. A formation energy has the Fermi level at the same method's conduction edge and has Kumagai and Oba's correction for a charge's images. A level (q/q′) is the Fermi level at which those charges' lowest forms tie. Unless they say otherwise, levels are counted from the same method's conduction edge in the perfect cell, with its atoms at rest, so a positive one is in the band. The valence edge is that cell's highest filled level, and a level under it means that the holes would rather be in the band. Two charges' forms may lie at different places, and what is calculated from both then includes the energy of that move. The edges are from a 2×2×2 mesh through Γ. Electrons that spread over more than a quarter of the atoms are the band's, and give no value. Atoms' charges and spins, lengths and harmonic wavenumbers are r²SCAN's, the last with all but the defect's own atoms held. A free energy adds the ideal gases, those atoms' modes and an O₂'s spin states, less the chosen O's three modes for each O of the film that those atoms include or replace, and no other change in the film's vibrations or edges. To see whether the glass itself had relaxed, each of r²SCAN's forms was undone and relaxed, which can miss a gain. A form one hop away wasn't, and may include one. It's the end of a hop that was recorded, and others may end lower. In, Ga and Zn count as bonded to O, F or N within 2.65, 2.35 and 2.5 Å, and to Cl within 0.35 more. Two anions are bonded within 2.1 Å, or 2.3 with Cl. A metal's count of O leaves out an added O₂. Its bond to O is broken or made if it passes that length by 0.15 Å on both sides. Coordinates are in Å from the middle of the defect's anions, or from the O that has most of a lone hole, as are a form's distances to the chosen site and to other forms. The film's change leaves out any atom that is added or taken out, with its bonds.", "film's_making": "The film is modelled by 8 cubic, periodic and stoichiometric cells of 168 atoms, with no surface and no hydrogen of their own. A learned potential cooled each from a melt, at 30 K/ps from 1,900 to 700 K, at no pressure. Most compositions were cooled more slowly, but those like this one then tend to crystallise. r²SCAN relaxed the cells to zero pressure, though a cube keeps a shear stress of about 1 GPa, and aged them: it put a vacancy (neutral, and +2) or a proton at each O, or a hydride beside each metal atom, relaxed, undid that and relaxed again, and kept any form that was over 0.04 eV lower with no O–O or metal–metal bond. A wider search can still find lower ones. A sputtered or ALD film isn't made so, and its structure may differ.", "known_errors": "At 30 sites of ten such defects in three compositions, r²SCAN's search was repeated with up to twice the starts and other random shakes. Of their 55 forms, 51 kept their energy within 0.05 eV. The other four differed by 0.3 to 0.5 eV (20 to 35% of r²SCAN's mean gap), two each way, so a search can miss a lower form. In cells four times as large, relaxed again in r²SCAN at the lower cutoff and with no new search, 55 formation energies moved by 0.13 eV, and 39 levels by 0.12 (root mean squares; both about 9% of that gap). Those of charged added O, of two holes and of two trapped electrons moved by up to 0.5. One lone hole spread further there. At the same structures, 16 r²SCAN levels differed in VASP by 0.04 eV, and 47 formation energies by 0.08 (root mean squares; 3 and 6% of that gap). From each method's conduction edge, 27 two-electron levels of added O, and of N, F or Cl in an O's place, lay on average 0.60 eV higher in r²SCAN than in the RPA with G₀W₀'s edge, and 0.42 higher in HSE06 (20 and 14% of G₀W₀'s gap). DD-PBE0's and HISS's differed from the RPA's by 2 and 4% of it (root mean squares).", "lab_check": "No energy or level of this defect in an amorphous film was compared with a measurement, so those and their trends with composition are unchecked. We found no sound measured energy of a peroxide of In, Ga or Zn. In crystals, the enthalpies of making Li₂O₂, SrO₂ and BaO₂ from their metals' oxides and O₂ were compared with measured ones, at 298 K and with r²SCAN's harmonic modes. HSE06's were too high by 0.29 eV for each added O (a root mean square; 49% of their size), which misses our bar of 0.2 eV, DD-PBE0's by 49%, HISS's by 41% and r²SCAN's by 27%. HSE06's changes between metals were off by 17% of the measured changes, within our bar of 50%. In crystalline β-Ga₂O₃ a spin resonance is put down to a hole that traps itself on one O, though that is disputed. r²SCAN's search found none there, which is a miss. HSE06's direct relaxation was added after that, and so doesn't count, but traps one, with its level 0.14 eV (3% of the gap) over the valence edge. HSE06's gap of amorphous InGaZnO₄ is 21% under measured ones, and DD-PBE0's and HISS's are 8 to 9% over.", "cell": {"atoms": "In48 Zn24 O96", "side_Å": 13.01, "film's_density_g/cm³": 6.48}, "site": "cell 7, site 110, an O that was chosen for having the largest share of its cell's highest filled level in r²SCAN", "that_O_in_the_perfect_film": {"its_metals_(and_how_many_O_each_has)": "Zn at 1.90 Å (4 O), Zn at 2.06 Å (5 O), In at 2.19 Å (6 O), In at 2.34 Å (6 O)", "Bader_charge_e": -1.29, "electron's_potential_energy_over_the_mean_at_O_eV": 0.68, "atoms_within_3.5_Å_of_it_xyz": "O 0.00 0.00 0.00; Zn 0.20 -0.28 1.87; Zn -0.40 -1.88 -0.73; In -2.13 0.45 0.23; In 0.07 2.29 -0.49; O -1.44 1.36 -1.74; O -1.81 -0.90 2.01; O -1.39 2.26 1.05; O -2.23 -1.31 -1.38; O 1.81 1.65 -1.63; O 1.50 -2.11 -1.44; O 1.82 -1.47 1.87; In 2.13 -0.31 -2.31; O -0.51 -3.27 0.81"}, "cell's_gap_eV": {"r²SCAN": 0.91, "HSE06": 1.94, "DD-PBE0": 2.59, "HISS": 2.83, "HSE06, relaxed": 2.01}, "calculated_static_permittivity_in_the_correction": 14.2, "charges": [{"charge": "+2", "starting_structures": "54, of which 2 shared their charge with a band, or had no bond to hold it", "it_is": "a peroxide ion", "bonds": ["O–O at 1.495 Å"], "its_anions": [{"atom": "O", "its_metals_(and_how_many_O_each_has)": "Zn at 1.97 Å (4 O), In at 2.46 Å (6 O)", "Bader_charge_e": -0.69}, {"atom": "O", "its_metals_(and_how_many_O_each_has)": "In at 2.27 Å (6 O), In at 2.37 Å (5 O), In at 2.48 Å (6 O)", "Bader_charge_e": -0.74}], "from_the_chosen_site_Å": 2.09, "film's_change": {"furthest_move": "O by 1.50 Å", "move_over_0.5_Å": "1 O and 1 Zn", "bonds_broken": "2 In–O and 2 Zn–O", "bonds_made": "1 In–O and 1 Zn–O"}, "atoms_within_3.5_Å_xyz": "O -0.34 0.54 -0.39; O 0.34 -0.54 0.39; Zn -1.82 1.14 0.77; In 1.41 -1.71 -1.24; In 1.42 2.14 -1.00; O 2.07 0.33 -1.79; In 2.39 -0.04 1.46; In -0.64 -2.68 1.17; O -0.12 -1.38 -2.69; O 2.02 2.02 1.02; O -0.91 1.89 2.23; Zn -2.04 -1.46 -2.16; O 2.67 -1.89 0.51; O -2.06 -2.57 -0.47; In -0.46 0.18 3.38; O -1.65 -1.51 2.64; O -3.41 -0.04 0.62", "its_own_atoms'_wavenumbers_cm⁻¹": [836, 458, 352, 326, 220, 195], "formation_energy_eV": {"r²SCAN": 1.73, "HSE06": 2.04, "DD-PBE0": 2.61, "HISS": 2.94, "HSE06, relaxed": 2.11}, "of_which_the_images'_correction_in_r²SCAN_eV": 0.37}, {"charge": "+1", "starting_structures": "11, of which 1 spread the hole over many atoms", "atoms_with_at_least_0.1_of_the_hole's_spin": [{"atom": "O", "its_metals_(and_how_many_O_each_has)": "Zn at 1.90 Å (4 O), Zn at 2.08 Å (5 O), In at 2.25 Å (6 O), In at 2.60 Å (6 O)", "Bader_charge_e": -1.06, "spin": 0.4}, {"atom": "O", "its_metals_(and_how_many_O_each_has)": "Zn at 1.97 Å (4 O), In at 2.25 Å (6 O), In at 2.28 Å (6 O), In at 2.31 Å (5 O)", "Bader_charge_e": -1.22, "spin": 0.16, "from_the_first_Å": 2.86}, {"atom": "O", "its_metals_(and_how_many_O_each_has)": "Zn at 1.92 Å (4 O), In at 2.17 Å (6 O), In at 2.18 Å (6 O), In at 2.24 Å (6 O)", "Bader_charge_e": -1.23, "spin": 0.11, "from_the_first_Å": 2.57}], "from_the_chosen_site_Å": 0.13, "film's_change": {"furthest_move": "Zn by 0.16 Å"}, "atoms_within_3.5_Å_xyz": "O 0.00 0.00 0.00; Zn 0.17 -0.15 1.89; Zn -0.45 -1.87 -0.79; In -2.15 0.58 0.25; O -1.34 1.45 -1.66; In 0.10 2.56 -0.45; O -1.79 -0.75 2.01; O 1.78 -1.29 1.83; O -2.24 -1.17 -1.36; O 1.50 -1.99 -1.45; O -1.32 2.34 1.09; O 1.78 1.78 -1.58; In 2.12 -0.17 -2.29; O -0.52 -3.16 0.83", "formation_energy_eV": {"r²SCAN": 0.98, "HSE06": 1.54, "DD-PBE0": 1.84, "HISS": 2.1, "HSE06, relaxed": 1.5}, "of_which_the_images'_correction_in_r²SCAN_eV": 0.1, "the_hole_as_it_relaxed_in_HSE06_directly,_with_that_method's_lengths_and_spins": {"atoms_with_at_least_0.1_of_the_hole's_spin": [{"atom": "O", "its_metals_(and_how_many_O_each_has)": "Zn at 1.99 Å (4 O), Zn at 2.14 Å (5 O), In at 2.37 Å (6 O)", "spin": 0.69}, {"atom": "O", "its_metals_(and_how_many_O_each_has)": "Zn at 1.99 Å (4 O), In at 2.22 Å (6 O), In at 2.25 Å (6 O), In at 2.32 Å (5 O)", "spin": 0.11, "from_the_first_Å": 2.79}, {"atom": "O", "its_metals_(and_how_many_O_each_has)": "Zn at 1.95 Å (4 O), In at 2.17 Å (6 O), In at 2.18 Å (5 O), In at 2.21 Å (6 O)", "spin": 0.1, "from_the_first_Å": 2.53}], "from_the_chosen_site_Å": 0.18, "from_the_other_charges'_forms_Å": {"+2": 2.0}, "film's_change": {"furthest_move": "Zn by 0.23 Å"}, "formation_energy_eV": {"HSE06, relaxed": 1.5}}}], "between_the_charges'_forms_in_r²SCAN_Å": {"+2 and +1": 2.1}, "levels_from_the_conduction_edge_eV": {"(+2/0)": {"r²SCAN": -0.86, "HSE06": -1.02, "DD-PBE0": -1.31, "HISS": -1.47, "HSE06, relaxed": -1.05}, "(+2/+1)": {"r²SCAN": -0.75, "HSE06": -0.5, "DD-PBE0": -0.78, "HISS": -0.85, "HSE06, relaxed": -0.61}, "(+1/0)": {"r²SCAN": -0.98, "HSE06": -1.54, "DD-PBE0": -1.84, "HISS": -2.1, "HSE06, relaxed": -1.5}}, "those_levels_over_the_valence_edge_eV": {"(+2/0)": {"r²SCAN": 0.04, "HSE06": 0.92, "DD-PBE0": 1.28, "HISS": 1.36, "HSE06, relaxed": 0.96}, "(+2/+1)": {"r²SCAN": 0.16, "HSE06": 1.44, "DD-PBE0": 1.81, "HISS": 1.98, "HSE06, relaxed": 1.4}, "(+1/0)": {"r²SCAN": -0.07, "HSE06": 0.4, "DD-PBE0": 0.76, "HISS": 0.73, "HSE06, relaxed": 0.51}}, "correlation_energy_U,_the_second_electron's_level_less_the_first's_eV": {"r²SCAN": -0.24, "HSE06": -1.04, "DD-PBE0": -1.06, "HISS": -1.25, "HSE06, relaxed": -0.89}, "notes": ["In r²SCAN the level (+1/0) is under the valence edge, so that charge's holes would rather be in the band."], "note_on_the_runs": "A run of rough relaxations has up to four, with the time of all and the steps of the longest.", "run_times": ["rough r²SCAN relaxations of a search, in our DFT code, 35 runs (168 atoms): 61 to 1,731 s each on 4 vCPUs (AMD EPYC, Intel Xeon).", "relaxations with a learned potential, and not DFT (168 atoms): 5 s on one shared H100.", "r²SCAN relaxation and single point, in our DFT code, 3 runs (168 atoms): 189 to 1,171 s each on 8 vCPUs (AMD EPYC, Intel Xeon).", "single points in HSE06, DD-PBE0, HISS, with the search for lower states, in our DFT code, 2 runs (168 atoms): 44 to 116 s each on one H100.", "HSE06 relaxation and single point, in our DFT code, 3 runs (168 atoms): 25 to 63 s each on one H100.", "r²SCAN force constants by finite differences, in our DFT code, 2 runs (168 atoms): 198 to 1,215 s each on 8 vCPUs (AMD EPYC, Intel Xeon).", "single points in HSE06, DD-PBE0, HISS, with the search for lower states, in our DFT code (168 atoms): 51 s on one H200.", "HSE06 relaxation and single point, in our DFT code (168 atoms): 23 s on one H200.", "single points in r²SCAN, HSE06, DD-PBE0, HISS, with the search for lower states, in our DFT code (168 atoms): 124 s on one H200.", "single points in HSE06, with the search for lower states, in our DFT code (168 atoms): 36 s on one H200."]}